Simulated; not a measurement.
{"material": "amorphous Zr₅₄Cu₄₆", "nominal_atomic_percent": {"Cu": 46.0, "Zr": 54.0}, "how_its_cells_were_made": "The learned potential PET-MAD-S 1.6 cooled 6 melts of about 100 atoms (starting temperature 1800 to 1900 K) at 14 to 15 K/ps, with its pressure corrected to DFT's, to 45% of their starting temperature, and then to 300 K in a few ps. VASP, in r²SCAN at one k-point, without spin, then relaxed each glass's atoms and volume at 0 K. So fast a quench leaves more disorder than a real glass has, and the composition may really crystallise or unmix.", "cell": "Number 5 of 6. One cell's values scatter about the glass's.", "atoms_in_the_cell": {"Cu": 46, "Zr": 54}, "structure": {"method": "A learned potential's quench, relaxed in r²SCAN by VASP.", "cubic_cell_side_angstrom": 12.147, "positions_angstrom": {"Cu": [[0.52, 0.56, 4.58], [3.74, 5.35, 1.62], [9.1, 3.53, 3.68], [11.05, 1.79, 9.34], [2.06, 4.4, 7.99], [5.34, 9.6, 8.16], [4.5, 9.2, 3.91], [8.11, 7.59, 6.18], [6.65, 5.95, 10.94], [4.02, 11.9, 11.51], [10.22, 8.53, 7.58], [0.81, 5.57, 6.26], [4.72, 7.33, 8.89], [0.62, 7.78, 7.34], [4.37, 10.66, 5.92], [10.35, 0.04, 4.57], [8.93, 3.46, 1.31], [10.82, 2.44, 5.23], [2.48, 4.71, 11.64], [5.55, 5.9, 4.14], [10.38, 10.82, 8.67], [11.53, 3.97, 0.91], [2.82, 2.99, 9.99], [1.13, 2.2, 8.42], [11.54, 11.87, 10.56], [2.17, 0.08, 6.53], [9.03, 11.79, 6.89], [9.77, 8.22, 10.06], [6.7, 3.83, 4.74], [9.88, 8.39, 2.85], [11.59, 3.58, 7.34], [4.77, 7.42, 2.35], [6.63, 9.77, 5.78], [1.23, 0.43, 2.19], [8.87, 0.96, 2.41], [0.12, 7.55, 3.01], [6.67, 5.52, 6.57], [11.06, 11.81, 0.93], [4.43, 3.71, 3.33], [6.25, 10.98, 10.2], [8.06, 5.92, 4.22], [2.87, 6.69, 7.04], [6.44, 8.51, 10.35], [11.83, 6.82, 10.97], [1.63, 8.24, 11.66], [9.4, 2.01, 7.22]], "Zr": [[5.66, 9.82, 0.85], [11.29, 1.99, 2.64], [9.04, 10.69, 11.24], [6.65, 5.44, 1.64], [7.85, 6.58, 8.7], [6.15, 12.04, 7.29], [11.06, 6.11, 8.41], [9.83, 5.88, 2.09], [2.06, 6.59, 9.6], [1.38, 10.98, 0.06], [0.16, 3.99, 10.3], [1.04, 6.12, 1.12], [0.2, 9.29, 9.57], [7.97, 9.69, 8.33], [11.67, 0.61, 7.1], [3.75, 9.46, 10.43], [11.94, 10.28, 3.13], [6.6, 2.84, 7.43], [6.1, 11.4, 3.53], [7.2, 3.4, 11.31], [2.69, 9.57, 7.64], [6.89, 0.54, 0.29], [3.97, 0.67, 1.8], [8.04, 1.32, 5.02], [4.51, 3.21, 0.19], [1.96, 12.02, 9.43], [9.13, 9.97, 5.07], [4.69, 1.48, 4.91], [10.73, 7.34, 5.23], [2.01, 3.29, 2.37], [1.56, 2.81, 5.51], [2.62, 11.25, 4.1], [2.73, 5.95, 3.96], [11.88, 4.79, 3.99], [9.28, 4.58, 6.14], [12.09, 10.11, 6.18], [5.14, 7.7, 6.16], [9.13, 3.79, 9.07], [2.59, 8.94, 1.91], [1.4, 1.74, 11.91], [5.32, 1.47, 9.95], [4.18, 4.47, 6.11], [8.16, 7.89, 0.23], [6.6, 2.45, 2.49], [4.39, 6.93, 11.84], [9.57, 5.46, 11.29], [8.64, 10.54, 1.98], [7.14, 8.26, 3.31], [1.88, 8.38, 4.96], [3.68, 2.01, 7.64], [8.36, 0.67, 9.45], [10.04, 1.83, 11.8], [11.16, 8.84, 0.51], [4.84, 4.66, 9.26]]}}, "density": {"method": "The volume that VASP's r²SCAN gave after the learned potential's quench.", "known_error": "Against 31 measured amorphous metals it was 3% high on average, and its root-mean-square error in a change was 9%.", "g_per_cm3": 7.27}, "resistivity": {"method": "Calculated by the Kubo–Greenwood formula, in r²SCAN without spin, by our plane-wave PAW DFT code, at 500 eV on a shifted 3×3×3 mesh. The formula's delta function is broadened to a half-width of 0.1 eV at 1/e of its height. The conductivity is averaged over the axes. The structure is VASP's relaxed one, with no thermal motion, so the temperature enters only by the Fermi function. Spin–orbit coupling, localisation beyond the cell, and a real sample's impurities, voids and surfaces are left out.", "known_error": "It narrowly missed our bar on 93 measured amorphous metals with under 40% of Mn, Fe and Co. It was about 10% low on average, and the root-mean-square error of the logarithm was 26% (32% among films), against 53% for one constant. By a split made afterwards, the 71 that are based on transition metals give 21% against 28%, with 83% of clearly different pairs in the right order, where our bar is 85%. All ten that measure over 300 µΩ cm came out at 0.4 to 0.7 of that. Only one of the 93 held nitrogen, and none was a boride or phosphide of an early transition metal.", "at_300_k_microohm_cm": 171.0, "at_other_broadenings_microohm_cm": {"0.05 eV": 178.0, "0.2 eV": 162.0, "0.4 eV": 157.0}, "notes_on_the_results": {"cautions": ["Among the checked alloys that were calculated at 100 to 200 µΩ cm, one constant did as well as this method (22%), so a small difference from another such alloy may not be real."]}}, "density_of_states": {"method": "Our sums over the same levels, in r²SCAN without spin, by our plane-wave PAW DFT code, each broadened by exp(−x²/s²) with s = 0.15 eV, and counting both spins.", "known_error": "It wasn't checked against measurements. A measured Sommerfeld coefficient is larger than the bare one, by the electrons' coupling to vibrations and spins.", "at_the_fermi_level_per_ev_and_atom": 0.83}, "run_times": ["r²SCAN ground state and Kubo–Greenwood sums in our DFT code (100 atoms): 323 s on 16 vCPUs (AMD EPYC)."]}